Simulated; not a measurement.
{"formula": "TlTaS3", "space_group": "Pnma", "property": "relaxed structure and ground state", "method": {"name": "r²SCAN0", "program": "dft", "in_general": "The crystal is relaxed with density functional theory in a plane-wave PAW code, using r²SCAN0, a hybrid of r²SCAN with a quarter of exact exchange, with spin. DFT starts from a learned potential's guess (PET-MAD or PET-OMat) where that lies near the starting structure, and from the starting structure too where the guess goes far. A few collinear magnetic orders are tried wherever a moment survives, and the relaxation keeps the starting symmetry unless such an order lowers it. All this is at 0 K, for perfectly ordered crystals, without zero-point energy, spin–orbit coupling, a Hubbard U or long-range dispersion forces. Here r²SCAN relaxes each crystal first and searches its magnetic orders. r²SCAN0 then relaxes it again on a coarser k-mesh, and its energy is corrected to the usual mesh by the change that r²SCAN shows between the two. In HSE06, where we tested it, that leaves an error of about 2 meV per atom in an insulator, and up to 20 in a metal. Where both functionals give a crystal no moments and a gap of over 0.15 eV, and r²SCAN shows that the coarser mesh displaces its structure, that is corrected in the same way.", "caveats": ["Here k is in the reciprocal axes of the conventional cell. r²SCAN0 is meant for wide gaps. In our tests, those that it put under 5 eV were 0.8 eV too wide on average.", "Spin–orbit coupling, which is left out, may narrow this gap. In our tests on 202 insulators with thallium, pooled over methods from PBE and r²SCAN to hybrids and G₀W₀, it took 0.15 eV off the gap in the median, and up to 1.0."]}, "structure": {"cell": {"a": 9.365, "b": 3.517, "c": 14.422}, "sites": [["Tl", "4c", 0.0208, 0.25, 0.1725], ["Ta", "4c", 0.34, 0.25, 0.9303], ["S", "4c", 0.2488, 0.25, 0.7879], ["S", "4c", 0.3058, 0.25, 0.4997], ["S", "4c", 0.4789, 0.25, 0.098]], "relaxed_in": "r²SCAN0", "starting_structure": "a measured one from the Crystallography Open Database", "before_relaxation": {"space_group": "Pnma", "cell": {"a": 9.228, "b": 3.503, "c": 14.209}, "sites": [["Tl", "4c", 0.0272, 0.25, 0.1708], ["Ta", "4c", 0.3393, 0.25, 0.9306], ["S", "4c", 0.2454, 0.25, 0.7854], ["S", "4c", 0.3105, 0.25, 0.5015], ["S", "4c", 0.4758, 0.25, 0.1]]}}, "values": {"volume_Å3_per_atom": 23.75, "density_g_per_cm3": 6.73, "formation_energy_eV_per_atom": -1.008, "band_gap_eV": 2.01, "least_direct_gap_eV": 2.03, "magnetic_order": "none"}, "measured": ["Measured at an unlisted temperature: a = 9.228 Å, b = 3.503 Å and c = 14.209 Å (Teske et al., Zeitschrift für anorganische und allgemeine Chemie 628, 1511, 2002; COD 1535386). The relaxed volume is 3.4% larger. In the measured cell, the relaxed fractional coordinates put every atom within 0.07 Å of its measured place."], "notes_on_the_results": {"notes": ["Relaxed TlTaS₃: space group Pnma, 20 atoms in the primitive cell, 23.75 Å³ per atom, 6.73 g/cm³", "Neighbours: Tl has 8 S at 3.13 to 3.46 Å and 2 Tl at 3.52 Å. Ta has 6 S at 2.22 to 2.75 Å [TaS₆ octahedron, uneven bonds, angles 80 to 99°]. S1 has 1 Ta at 2.22 Å and 4 Tl (2 at 3.13 and 2 at 3.24 Å). S2 has 2 Ta at 2.44 Å (92° apart) and 3 Tl (1 at 3.20 and 2 at 3.46 Å). S3 has 3 Ta (2 at 2.48 and 1 at 2.75 Å) and 1 Tl at 3.33 Å. The shortest Ta–Ta distance is 3.52 Å.", "Formation energy: −1.008 eV per atom, from hcp Tl (space group P6_3/mmc), bcc Ta (space group Im-3m) and orthorhombic S₈ (space group Fddd).", "Magnetism: no moments. No lower state with moments came from a search in r²SCAN, or from a start with high spins in r²SCAN0.", "r²SCAN had relaxed the crystal to 23.76 Å³ per atom.", "Band gap (r²SCAN0): 2.01 eV, indirect, from a point near k = (0.14, 0, 0) to a point near k = (0.25, 0, 0). At their nearest, the two edges' k-points lie 0.07 Å⁻¹ apart. The least direct gap is 2.03 eV, at a point near k = (0.14, 0, 0). Spin–orbit coupling, which is left out, may narrow this gap. In our tests on 202 insulators with thallium, pooled over methods from PBE and r²SCAN to hybrids and G₀W₀, it took 0.15 eV off the gap in the median, and up to 1.0. On this structure r²SCAN's gap is 0.80 eV, and its least direct gap is 0.81 eV. Here k is in the reciprocal axes of the conventional cell. r²SCAN0 is meant for wide gaps. In our tests, those that it put under 5 eV were 0.8 eV too wide on average."]}, "run_times": {"this_calculation": ["r²SCAN single point, 4 runs (20 atoms): from 9 s (24 k-points) to 19 s (96 k-points) on 4 vCPUs (AMD EPYC), summing to 55 s.", "r²SCAN relaxation, 2 runs (20 atoms): 8 s (84 k-points, 2 steps) and 12 s (42 k-points, 9 steps) on 16 vCPUs (AMD EPYC).", "r²SCAN0 single point, 2 runs (20 atoms, 24 k-points): 26 s and 87 s (spin-polarised) on 16 vCPUs (AMD EPYC).", "r²SCAN0 single point (20 atoms, 32 k-points): 19 s on 32 vCPUs (AMD EPYC).", "r²SCAN0 single point, 2 runs (20 atoms, 24 k-points): 3.6 min and 4.4 min (spin-polarised) on 16 vCPUs (AMD EPYC).", "PBEsol+U single point (20 atoms, 6 k-points, spin-polarised): 7 s on 4 vCPUs (AMD EPYC).", "r²SCAN0 relaxation (20 atoms, 24 k-points, 8 steps): 2.2 min on 16 vCPUs (AMD EPYC).", "r²SCAN single point with band energies, 3 runs (20 atoms, 60 k-points): from 6 s (bands at 11 k-points) to 14 s (bands at 88 k-points) on 16 vCPUs, summing to 27 s.", "r²SCAN single point with band energies (20 atoms, 60 k-points, bands at 7 k-points): 12 s on 4 vCPUs (AMD EPYC).", "r²SCAN0 single point with band energies (20 atoms, 32 k-points, bands at 4 k-points): 28 s on 32 vCPUs (AMD EPYC).", "Together these used 3.9 vCPU-hours."]}}